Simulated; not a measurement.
{"formula": "InP", "space_group": "F-43m", "property": "a dopant's or impurity's charge states, levels and formation energy", "of": {"defect": "interstitial N"}, "series": ["Guests between the atoms in InP (F-43m)", "N between the atoms in different crystals"], "results": {"r²SCAN+rVV10": {"method": {"name": "r²SCAN+rVV10 supercell at one k-point, searched from several starting structures in PBEsol, corrected for its size, and set against HSE06's band edges, with the energies of the states that are stable or nearly so from a larger supercell of 128 atoms at four k-points", "program": "VASP 6.6.1 for the supercells and the alignment of the band edges, and our DFT code for the host's permittivities, gap in HSE06 and competing phases, with our own scripts for the search, the relaxations and the size correction", "known_error": "As it's run here, against 10 measured levels of interstitials (all in Si or Ge), this method was 0.08 eV off on average, or 7% of the gap (18% at worst), where guessing mid-gap is 27% off. Any that it didn't find in the gap (2) count as at its edge. That passed our mark. The tests of the method as it's run here weren't blind: the calculation, and our rules for which values count, were refined after results on those cases had been seen, though nothing was fitted to them. Formation energies were checked only for 8 interstitial 3d metals in Si, and were 0.43 eV (16%) from measured ones on average, and mostly too low.", "formation_energies": "They are VASP's, all raised by 0.14 eV, which is our DFT code's difference from it on single points at a charge of 0, each with its own elements. That is because VASP's PAW files here are lighter."}, "values": {"host_band_gap_in_HSE06_eV": 1.42, "stable_charges": [2, 1, 0], "transition_levels": [{"charges": "+2/+1", "above_valence_band_eV": 0.06, "below_conduction_band_eV": 1.36}, {"charges": "+1/0", "above_valence_band_eV": 0.5, "below_conduction_band_eV": 0.91}], "formation_energy_with_fermi_level_at_valence_band_top_eV": {"+3": 3.34, "+2": 2.93, "+1": 2.99, "0": 3.49, "-1": 4.99}, "formation_energy_with_fermi_level_in_mid_gap_eV": 3.49, "growth_for_these_energies": {"favours_the_defect": "most", "chemical_potentials_from_elements_at_0_K_eV": {"N": -1.03}, "in_equilibrium_with": ["N₂ gas at 1000 K and 1 bar"]}, "unpaired_electrons": {"+2": 1, "+1": null, "0": 1}}, "bader_charges": {"method": "Bader's partition of r²SCAN+rVV10's density in our DFT code, on VASP's structures and spins, in units of e. They are usually much smaller than formal charges.", "by_the_cell's_charge": {"+2": {"guest": -1.66, "nearest_neighbours": [{"element": "P", "count": 1, "mean_charge": 0.67, "in_the_perfect_crystal": -0.97}]}, "+1": {"guest": -1.63, "nearest_neighbours": [{"element": "P", "count": 1, "mean_charge": 0.55, "in_the_perfect_crystal": -0.97}]}, "0": {"guest": -1.79, "nearest_neighbours": [{"element": "P", "count": 1, "mean_charge": 0.44, "in_the_perfect_crystal": -0.97}]}}}, "second_code": {"method": "Our DFT code repeated the stable states in r²SCAN+rVV10 as single points on VASP's structures and spins, with its own PAW files and its own energies of the elements. It then searched each for a lower electronic state, with the spin free and the atoms held. The structures, the band edges, any change in a larger supercell and any hydrogen-like estimate are taken from the first calculation, so those aren't checked.", "levels_above_valence_band": {"(+2/+1)": {"VASP_eV": 0.06, "dft_eV": 0.07, "difference_as_percent_of_the_gap": 1.2}, "(+1/0)": {"VASP_eV": 0.5, "dft_eV": 0.5, "difference_as_percent_of_the_gap": -0.4}}, "formation_energy_from_the_elements_in_mid_gap": {"VASP_eV": 2.33, "dft_eV": 2.46, "difference_as_percent": 5.8}, "search_by_charge": {"+2": "It found no state more than 0.05 eV lower.", "+1": "It found no state more than 0.05 eV lower.", "0": "It found no state more than 0.05 eV lower."}}}, "HSE06": {"method": {"name": "HSE06 supercell at one k-point, with the atoms relaxed from where r²SCAN+rVV10 left them after a search in PBEsol, and corrected for its size, with r²SCAN+rVV10's changes of energy in a larger supercell of 128 atoms at four k-points", "program": "Our DFT code, after the semilocal runs in VASP 6.6.1, with our own scripts for the search, the relaxations and the size correction", "known_error": "As it's run here, against 9 measured levels of interstitials (all in Si or Ge), this method was 0.13 eV off on average, or 12% of the gap (28% at worst), where guessing mid-gap is 26% off. Any that it didn't find in the gap (2) count as at its edge. That missed our pass mark, since it lacked over a fifth of the levels. It gave no value for 1 more. The tests of the method as it's run here weren't blind: the calculation, and our rules for which values count, were refined after results on those cases had been seen, though nothing was fitted to them."}, "values": {"host_band_gap_eV": 1.42, "stable_charges": [2, 1, 0], "transition_levels": [{"charges": "+2/+1", "above_valence_band_eV": 0.15, "below_conduction_band_eV": 1.26}, {"charges": "+1/0", "above_valence_band_eV": 0.47, "below_conduction_band_eV": 0.94}], "capture_of_a_carrier": {"charge_before": 1, "captures": "electron", "zero_phonon_line_eV": 0.94, "relaxation_energy_eV": 0.89, "mean_phonon_energy_meV": null, "huang_rhys_factor": null, "classical_barrier_to_nonradiative_capture_eV": null, "emission_peak_if_radiative_eV": null, "emission_width_at_300_K_eV": null}}}, "DD-RSH-CAM": {"method": {"name": "DD-RSH-CAM supercell at one k-point, with the atoms relaxed from where r²SCAN+rVV10 left them after a search in PBEsol, and corrected for its size, with r²SCAN+rVV10's changes of energy in a larger supercell of 128 atoms at four k-points", "program": "Our DFT code, after the semilocal runs in VASP 6.6.1, with our own scripts for the search, the relaxations and the size correction", "known_error": "As it's run here, against 9 measured levels of interstitials (all in Si or Ge), this method was 0.23 eV off on average, or 20% of the gap (54% at worst), and mostly too high, where guessing mid-gap is 26% off. Any that it didn't find in the gap (2) count as at its edge. That missed our pass mark, since it lacked over a fifth of the levels. It gave no value for 1 more. The tests of the method as it's run here weren't blind: the calculation, and our rules for which values count, were refined after results on those cases had been seen, though nothing was fitted to them."}, "values": {"host_band_gap_eV": 1.45, "stable_charges": [2, 1, 0], "transition_levels": [{"charges": "+2/+1", "above_valence_band_eV": 0.21, "below_conduction_band_eV": 1.24}, {"charges": "+1/0", "above_valence_band_eV": 0.52, "below_conduction_band_eV": 0.93}], "capture_of_a_carrier": {"charge_before": 1, "captures": "electron", "zero_phonon_line_eV": 0.93, "relaxation_energy_eV": 0.85, "classical_barrier_to_nonradiative_capture_eV": 0.0, "emission_peak_if_radiative_eV": null, "emission_width_at_300_K_eV": null}}}}, "formation_energy_from_the_elements_in_mid_gap": {"about": "The guest comes from its element at 0 K, and any atom that it replaces returns to its own, so no compound limits their chemical potentials. The Fermi level is in the middle of HSE06's gap, and each method has its own lowest charge there. The elements have r²SCAN's structures and magnetic orders in each method, but for weak moments and moves worth under 0.05 eV, and any change that r²SCAN found in a larger supercell is added in each. Unless it's noted otherwise, the r²SCAN and rev-vdW-DF2 values are VASP's, shifted by our DFT code's difference from it on single points in r²SCAN. The HSE06 value comes from the same code and supercells as its levels, with no dispersion forces. The rev-vdW-DF2 value comes from single points in VASP on r²SCAN's structures and spins, at each charge within 0.5 eV of the lowest in r²SCAN. HSE06's and rev-vdW-DF2's formation energies haven't been checked against measurements.", "r²SCAN+rVV10": {"program": "VASP, shifted towards our DFT code", "charge": 0, "energy_eV": 2.46}, "HSE06": {"program": "our DFT code", "charge": 0, "energy_eV": 2.81, "by_charge_with_fermi_level_at_valence_band_top_eV": {"+2": 2.19, "+1": 2.34, "0": 2.81}}, "rev-vdW-DF2": {"program": "VASP, shifted towards our DFT code", "charge": 0, "energy_eV": 2.56}, "agreement": {"on_the_sign": "they agree", "spread_eV": 0.35, "spread_as_percent_of_the_mean_size": 13}}, "explaining_quantities": {"about": "These are for the first supercell, and the charges that came out stable, except those whose energy is only an estimate. Each functional relaxes from the last one's structure, and stops once it's predicted to gain under 8 meV more (16 in r²SCAN, after its first step), so distances may be a few hundredths of an Å off its own minimum, or still the last one's. One k-point can split bonds that should be equal, by as much as 6% for a soft centre in a narrow gap, and so a splitting of that size doesn't show a real distortion. A guest's move off its site may be false too. Orbitals are Kohn–Sham ones at the supercell's one k-point, which misses the band edges, and count from that functional's own valence-band top with no correction for the cell's charge, so they aren't transition levels. The nearest atoms needn't all be bonded.", "host_band_edges_on_r²SCAN+rVV10's_structure_with_the_mean_potentials_aligned": {"r²SCAN+rVV10": {"valence_band_top_eV": 0.0, "conduction_band_bottom_eV": 1.07}, "HSE06": {"valence_band_top_eV": -0.24, "conduction_band_bottom_eV": 1.18}}, "host_static_permittivity_in_r²SCAN_principal_values": [12.5, 12.5, 12.5], "r²SCAN+rVV10": {"moments_and_shares": "within VASP's atomic spheres", "by_charge": {"+2": {"nearest_atoms_Å": {"P": [1.63, 3.08], "In": [2.16, 2.19]}, "largest_move_of_a_host_atom_Å": 1.13, "the_cell's_moment_μB": 1, "moment_on_the_guest_μB": 0.33, "highest_filled_orbital": {"eV": -0.2, "percent_on_the_guest": 11}, "lowest_empty_orbital": {"eV": 0.66, "percent_on_the_guest": 40}}, "+1": {"is_settled": false, "nearest_atoms_Å": {"P": [1.61], "In": [2.19, 2.27, 3.44]}, "largest_move_of_a_host_atom_Å": 0.76, "the_cell's_moment_μB": 2, "moment_on_the_guest_μB": 0.47, "highest_filled_orbital": {"eV": -0.13, "percent_on_the_guest": 17}, "lowest_empty_orbital": {"eV": 0.57, "percent_on_the_guest": 39}}, "0": {"nearest_atoms_Å": {"P": [1.62, 3.42], "In": [2.12, 2.25]}, "largest_move_of_a_host_atom_Å": 0.51, "the_cell's_moment_μB": 1, "moment_on_the_guest_μB": 0.18, "highest_filled_orbital": {"eV": 0.38, "percent_on_the_guest": 42}, "lowest_empty_orbital": {"eV": 1.24, "percent_on_the_guest": 22}}}}, "HSE06": {"moments_and_shares": "Hirshfeld's and Voronoi's, in our DFT code", "by_charge": {"+2": {"nearest_atoms_Å": {"P": [1.63, 3.07], "In": [2.15, 2.19]}, "largest_move_of_a_host_atom_Å": 1.14, "the_cell's_moment_μB": 1, "moment_on_the_guest_μB": 0.42, "highest_filled_orbital": {"eV": -0.26, "percent_on_the_guest": 6}, "lowest_empty_orbital": {"eV": 1.16, "percent_on_the_guest": 36}}, "+1": {"nearest_atoms_Å": {"P": [1.69, 1.69], "In": [2.12, 3.49]}, "largest_move_of_a_host_atom_Å": 1.06, "the_cell's_moment_μB": 0, "highest_filled_orbital": {"eV": -0.23, "percent_on_the_guest": 18}, "lowest_empty_orbital": {"eV": 1.63, "percent_on_the_guest": 4}}, "0": {"nearest_atoms_Å": {"P": [1.61], "In": [2.09, 2.21, 3.46]}, "largest_move_of_a_host_atom_Å": 0.58, "the_cell's_moment_μB": 1, "moment_on_the_guest_μB": 0.18, "highest_filled_orbital": {"eV": 0.26, "percent_on_the_guest": 32}, "lowest_empty_orbital": {"eV": 1.84, "percent_on_the_guest": 14}}}}, "DD-RSH-CAM": {"moments_and_shares": "Hirshfeld's and Voronoi's, in our DFT code", "by_charge": {"+2": {"nearest_atoms_Å": {"P": [1.63, 3.07], "In": [2.15, 2.19]}, "largest_move_of_a_host_atom_Å": 1.14, "the_cell's_moment_μB": 1, "moment_on_the_guest_μB": 0.47, "highest_filled_orbital": {"eV": -0.26, "percent_on_the_guest": 2}, "lowest_empty_orbital": {"eV": 1.4, "percent_on_the_guest": 37}}, "+1": {"nearest_atoms_Å": {"P": [1.68, 1.69], "In": [2.12, 3.49]}, "largest_move_of_a_host_atom_Å": 1.07, "the_cell's_moment_μB": 0, "highest_filled_orbital": {"eV": -0.24, "percent_on_the_guest": 16}, "lowest_empty_orbital": {"eV": 1.69, "percent_on_the_guest": 4}}, "0": {"nearest_atoms_Å": {"P": [1.62, 3.1], "In": [2.07, 2.81]}, "largest_move_of_a_host_atom_Å": 0.41, "the_cell's_moment_μB": 1, "moment_on_the_guest_μB": 0.59, "highest_filled_orbital": {"eV": 0.16, "percent_on_the_guest": 23}, "lowest_empty_orbital": {"eV": 1.94, "percent_on_the_guest": 42}}}}}, "structure": {"host": {"relaxed_in": "r²SCAN+rVV10", "relaxed_by": "our DFT code", "cell": {"a": 5.886}, "sites": [["In", "4a", 0, 0, 0], ["P", "4c", 0.25, 0.25, 0.25]], "starting_structure": "a measured one from the Crystallography Open Database"}, "defect_in_r²SCAN+rVV10": {"supercell_vectors_Å": [[-8.829, 0.0, 8.829], [0.0, 8.829, 8.829], [-8.829, 8.829, 0.0]], "the_16_nearest_atoms_from_the_guest_by_charge_Å": {"+2": [["P", -0.4, 0.54, -1.49], ["In", 1.5, -1.41, 0.64], ["In", -1.22, 1.3, 1.27], ["P", -1.99, 2.07, -1.11], ["In", -1.46, -1.59, -2.63], ["In", 1.72, 1.6, -2.62], ["P", 0.12, -3.0, 2.03], ["P", -2.85, -0.23, 2.31], ["P", 3.09, -0.03, 2.01], ["P", 0.33, 2.93, 2.28], ["P", -2.75, -2.96, -0.92], ["P", 2.95, -2.87, -0.93], ["In", -1.28, -1.67, 3.7], ["In", 1.77, 1.37, 3.68], ["P", 3.09, 2.87, -0.92], ["In", -4.21, -1.55, 0.61]], "+1, not settled": [["P", 1.54, -0.22, -0.41], ["In", -0.75, 1.51, 1.4], ["In", -0.83, -1.44, -1.55], ["In", 2.64, -1.57, 1.54], ["P", -2.07, -0.01, 2.89], ["In", 2.64, 1.74, -1.72], ["P", -2.1, -2.93, -0.01], ["P", -2.04, 3.0, -0.14], ["P", -2.08, 0.12, -3.05], ["In", -3.59, -1.44, 1.43], ["P", 0.88, 2.92, 2.79], ["P", 0.93, -2.87, 2.85], ["P", 0.85, -2.84, -2.95], ["In", -3.57, 1.57, -1.58], ["P", 0.93, 3.02, -3.03], ["In", -0.54, -1.41, 4.35]], "0": [["P", -0.36, -0.26, 1.56], ["In", 1.38, 1.49, -0.58], ["In", -1.62, -1.47, -0.54], ["P", 2.86, -0.06, -1.87], ["In", 1.37, -1.58, 2.79], ["P", -0.19, 2.99, -1.83], ["P", -0.12, -3.0, -1.85], ["In", -1.73, 1.51, 2.72], ["P", -3.15, 0.05, -1.82], ["In", 1.34, -1.5, -3.3], ["In", -1.64, 1.5, -3.28], ["P", 2.73, 2.86, 1.12], ["P", 2.77, -2.94, 1.17], ["P", -3.04, -2.92, 1.1], ["P", -3.1, 2.94, 1.15], ["In", 4.26, -1.47, -0.3]]}}}, "notes": {"on all the methods": ["Charges from +3 to −3 were calculated, in a supercell of 54 atoms whose images lie 12.5 Å apart. There, at one mean-value k-point, away from Γ, VASP relaxed 112 defect structures with PBEsol, and then, with r²SCAN+rVV10, the best at each charge that the defect held. A relaxation stops, often at its first step in the second functional, once it is predicted to gain under 4 meV more in the first or 8 meV in the second (16 after its first step), and that gain is counted. One that runs out of steps may have up to 50 meV left. The size correction (after Kumagai and Oba) uses a static permittivity of 12.5. Of the structures in PBEsol, 52 began from random places, at charges of +3, +2, +1, 0 and −1. Where PBEsol left other forms near the best there, the lowest few were relaxed in r²SCAN+rVV10 too. Last, 15 in PBEsol began from the best structure of a nearby charge, which led to a lower state at a charge of +1. That stage, with its finds carried to nearby charges, lowered the first supercell's own state by 0.06 eV at +1. Since the first supercell's size can decide between close structures, six more of them, at charges of 0 and −1, were relaxed in r²SCAN+rVV10 in a larger one too. So was one that came of relaxing a winner's structure at a nearby charge in the first supercell, at a charge of +2. For the charge 0 such a structure lies 0.20 eV (14% of HSE06's gap) below the earlier choice there, and 0.03 eV above it in the first supercell. It takes that one's place in both cells. A structure that was replaced didn't go on to the hybrids, in which it could be the lower.", "Only its likeliest places and some random ones were calculated, so a lower one may have been missed.", "A guest that takes a host atom's site, and leaves that atom between the others, can count as this defect too, but the search often misses such forms. The values aren't compared with those of the two as separate defects, which may cost less.", "Only the nearest neighbours are listed, so longer bonds may be left out.", "Every value leaves out spin–orbit coupling, which in r²SCAN+rVV10 narrows the host's gap by 0.03 eV (3%).", "The host was relaxed with its symmetry kept. On a coarser k-mesh that both codes took, VASP's gap with the supercell's PAW files differs from our DFT code's in HSE06 by −0.004 eV (−0.2%), and in DD-RSH-CAM by −0.016 eV (−1.1%).", "DD-RSH-CAM's share of exact exchange comes from the electronic permittivity in r²SCAN, and wasn't made self-consistent. Fitted to the screening in the random-phase approximation on r²SCAN's bands, its inverse range is 1.20 Å⁻¹.", "The search can still miss a lower structure. In 91 settled defects of a random sample, twelve further random starting structures at each charge that they held lowered the least energy at some Fermi level by over 0.1 eV in 11, in r²SCAN's first supercell. The median of those falls was 0.4 eV (17% of the gap), and the largest 1.9 eV. Counting unstable charges too, 27 of 424 states fell by over 0.1 eV. This record's values include no such further random structures.", "At a charge of +1, the search's last stage replaced its earlier state, for a gain of under 0.5 eV. That earlier state could still be the lower in a larger supercell or a hybrid.", "To scale any error here, 0.1 eV is 7.1% of this crystal's gap in HSE06. The tests and other runs of ours that the methods' notes cite mostly used earlier builds of the programs."], "on r²SCAN+rVV10": ["Aligned by the mean electrostatic potential, HSE06's valence-band top lies 0.24 eV below r²SCAN+rVV10's, and its conduction-band bottom 0.11 eV above r²SCAN+rVV10's, whose gap is 1.07 eV with the supercell's settings. Unless it is said below, a deep level stays put while those edges move, so its depth changes by that edge's shift.", "With r²SCAN+rVV10, VASP also relaxed the states that are stable or nearly so in a larger supercell, of 128 atoms whose images lie 16.6 Å apart, and corrected them likewise. That changed their energies by +0.17 eV at +2, +0.01 eV at +1, −0.07 eV at 0, +0.24 eV at 0 with the hole trapped and +0.33 eV at −1. In that cell they and the perfect crystal were last relaxed with four k-points in place of one, which by itself changed their energies by up to 0.11 eV, except that a state with a trapped or a widely spread carrier kept one, and takes that change from a state without it. The results include those changes, while the structures and the relaxation that follows a capture are the first cell's. Any other charge takes the change of the nearest one that was repeated without a trapped carrier, or of that one's earlier structure where the larger cell chose another. Counting from the valence-band top, and with the structures that the larger cell chose, the first cell alone gave (+2/+1) at 0.22 eV; (+1/0) unsettled at 0.57 eV; (0/−1) at 1.11 eV. A still larger cell might move (+2/+1) by up to as much again, either way.", "No negative state was found to be stable in the gap (though the crossing (0/−1) lies only 0.08 eV inside the conduction band).", "At a charge of 0, with one unpaired electron and 70% of the atoms' spin on one P and one N, it has 1 P at 1.62 Å. At a charge of +1, with two unpaired electrons and 67% of the atoms' spin on one N and one P, it has 1 P at 1.61 Å, and one P atom has moved 0.8 Å away from it. At a charge of +2, with one unpaired electron and 51% of the atoms' spin on one N, it has 1 P at 1.63 Å, and 2 P atoms have moved 1.0 to 1.1 Å off their sites, and two P have formed a bond of 2.24 Å.", "At a charge of −1 it or the atoms near it can rearrange, but the best such structure that was found misses being stable by 0.08 eV where it comes nearest: it has 1 P at 1.63 Å, and one In atom has moved 0.9 Å towards it.", "From its element at 0 K, whatever else that would form, it costs 1.03 eV less.", "At a charge of +1 the defect can capture an electron from the conduction-band bottom, which frees 0.91 eV. The atoms then move, by 3.3 amu^½ Å in mass-weighted distance, and give 0.33 eV to phonons, so the emission peaks at 0.58 eV. Of that relaxation, 0.05 eV is the correction for the cell's size, mostly for the ions' polarisation beyond it. The motion and its forces are only those within the cell. By the forces that set off that motion, the phonons' mean energy is 29 meV, and so the Huang–Rhys factor is 11. That makes the band 0.23 eV wide at half its height in the cold, and 0.32 eV at 300 K. The two states' parabolas cross 0.26 eV up, which is the classical barrier to capture without light. Any error in HSE06's gap passes into these energies. The two charges' structures weren't found in matching places and orientations, and copies that are alike in the crystal can differ in energy in this supercell at its one k-point. So the final state was relaxed again from its copy nearest the initial structure, and ended 0.05 eV lower. The forces lead towards that copy, so the relaxation and distance above are to it. Stiff modes rule the phonons' mean energy, so the Huang–Rhys factor is a lower bound. In our tests of an earlier version of this method in GaN, emission peaks were 0.15 to 0.9 eV too low, or 4 to 26% of its gap.", "The spin isn't settled, since in the first supercell, with no unpaired electrons the charge of +1 lies only about 0.09 eV higher than with two. That near the valence-band top, and at so high a charge, (+2/+1) may not lie in the gap at all, given the error of the correction for the cell's size.", "With the Fermi level at the valence-band top, the formation energy is 8.07 eV at a charge of −2 and 9.82 eV at −3. By these runs those charges are never stable, and in a larger cell the defect may not keep them.", "N₂ is taken as no richer than at 1000 K and 1 bar, and all else is at 0 K.", "At a charge of +3, where it isn't stable, the last carriers may be the band's own, which only so small a cell holds near the defect. The level (+2/+1) lies inside r²SCAN's own valence band, and would leave the gap if it moved with that edge to HSE06's.", "The chemical potentials rest on energies at 0 K in r²SCAN+rVV10, by our DFT code, of the elements, the host and any competing phases, each relaxed within its symmetry and searched for lower magnetic states in small cells. Those phases were picked from lists of known and predicted crystals by earlier calculations and learned potentials' estimates, so one may have been missed. Unmeasured cells that seem to be only the host with a little of the guest weren't counted."], "on HSE06": ["Our DFT code then relaxed the perfect cell and nine of the defect's structures in HSE06, on the same lattice but without dispersion forces. The perfect cell's atoms hardly moved. The valence-band top is the perfect cell's highest level, moved by HSE06's step from its k-point to the true top, and the gap of 1.4 eV is HSE06's by our DFT code.", "At each structure's end our DFT code searched for a lower electronic state, with the net spin free. The atoms were held in that search, so it can miss a state that is lower only once they have moved. For the states that count it found none more than 0.03 eV lower.", "With r²SCAN+rVV10, VASP also relaxed the states that are stable or nearly so in a larger supercell, of 128 atoms whose images lie 16.6 Å apart, and corrected them likewise. That changed their energies by +0.17 eV at +2, +0.01 eV at +1, −0.07 eV at 0 and +0.33 eV at −1. In that cell they and the perfect crystal were last relaxed with four k-points in place of one, which by itself changed their energies by up to 0.11 eV, except that a state with a trapped or a widely spread carrier kept one, and takes that change from a state without it. HSE06 wasn't run in that cell, and its energies at those charges are given the same changes. A still larger cell might move a level by up to as much again, either way. Any other charge takes the change of the nearest one that was repeated without a trapped carrier, or of that one's earlier structure where the larger cell chose another. Where its own hole is spread and not trapped, that state takes the change of the one without it.", "As the Fermi level rises through the gap, the defect's charge goes from +2 to +1, then 0. (+2/+1) lies 0.15 eV above the valence-band top and 1.26 eV below the conduction-band bottom. (+1/0) lies 0.47 eV above the valence-band top and 0.94 eV below the conduction-band bottom. No negative state was found to be stable in the gap (though the crossing (0/−1) lies only 0.20 eV inside the conduction band).", "Counting from the valence-band top, the study from r²SCAN+rVV10's energies, in the same gap, has (+2/+1) at 0.06 eV; (+1/0) at 0.50 eV.", "At a charge of 0, with one unpaired electron and 48% of the atoms' spin on one P, it has 1 P at 1.61 Å. At a charge of +1, it has 2 P at 1.69 Å, and one In atom has moved 1.1 Å away from it. At a charge of +2, with one unpaired electron and 60% of the atoms' spin on one N and one P, it has 1 P at 1.63 Å, and 2 P atoms have moved 1.0 to 1.1 Å off their sites, and two P have formed a bond of 2.24 Å.", "At a charge of −1 it can rearrange, but the best such structure that was found misses being stable by 0.20 eV where it comes nearest: it has 1 P at 1.63 Å, and one In atom has moved 0.9 Å towards it.", "The defect's own relaxation in HSE06 gained 0.02 eV at +3, 0.01 eV at +2, 0.02 eV at +1, 0.03 eV at 0, 0.03 eV at −1, 0.01 eV at −2 and 0.02 eV at −3.", "At a charge of +1 the defect can capture an electron from the conduction-band bottom, which frees 0.94 eV. The atoms then rearrange, by 15.2 amu^½ Å in mass-weighted distance, and give 0.89 eV to phonons, so the emission peaks at 0.05 eV. Of that relaxation, 0.05 eV is the correction for the cell's size, mostly for the ions' polarisation beyond it. The motion and its forces are only those within the cell. An atom moves by 1.5 Å or more, even to the nearest copy of the final structure. Any error in HSE06's gap passes into these energies. The two charges' structures weren't found in matching places and orientations, and copies that are alike in the crystal can differ in energy in this supercell at its one k-point. So the final state was relaxed again from its copy nearest the initial structure, and ended 0.08 eV lower. The relaxation above is to the state as first found, and is unsure by at least that difference, which is 9% of it. One pair of parabolas doesn't describe so long a move, so the phonons' energy, the Huang–Rhys factor and the barrier can't be trusted. By these energies so much of what the capture frees goes to phonons that it would hardly give light, so its peak and width are only for information. This hybrid's light, as it's calculated here, wasn't checked against measurement. This capture's relaxation rests on one k-point in the first supercell, and has no usable check on more. ", "That near the valence-band top, and at so high a charge, (+2/+1) may not lie in the gap at all, given the error of the correction for the cell's size.", "The search can miss holes that are trapped on separate anions, and the hybrid was given a further start for them only where its notes say so, on one choice of atoms. So a state with several holes may lie lower than any here, by some tenths of an eV or more, which would move or add levels on the valence band's side."], "on DD-RSH-CAM": ["Our DFT code then relaxed the perfect cell and nine of the defect's structures in DD-RSH-CAM, on the same lattice but without dispersion forces. The perfect cell's atoms hardly moved. The valence-band top is the perfect cell's highest level, moved by DD-RSH-CAM's step from its k-point to the true top, and the gap of 1.5 eV is DD-RSH-CAM's by our DFT code. DD-RSH-CAM's share of exact exchange falls from 100% at short range to 10% at long range, which is the inverse of the crystal's electronic permittivity, and is half way between at 0.4 Å.", "At each structure's end our DFT code searched for a lower electronic state, with the net spin free. The atoms were held in that search, so it can miss a state that is lower only once they have moved. For the states that count it found none more than 0.03 eV lower.", "With r²SCAN+rVV10, VASP also relaxed the states that are stable or nearly so in a larger supercell, of 128 atoms whose images lie 16.6 Å apart, and corrected them likewise. That changed their energies by +0.17 eV at +2, +0.01 eV at +1, −0.07 eV at 0 and +0.33 eV at −1. In that cell they and the perfect crystal were last relaxed with four k-points in place of one, which by itself changed their energies by up to 0.11 eV, except that a state with a trapped or a widely spread carrier kept one, and takes that change from a state without it. DD-RSH-CAM wasn't run in that cell, and its energies at those charges are given the same changes. A still larger cell might move a level by up to as much again, either way. Any other charge takes the change of the nearest one that was repeated without a trapped carrier, or of that one's earlier structure where the larger cell chose another. Where its own hole is spread and not trapped, that state takes the change of the one without it.", "As the Fermi level rises through the gap, the defect's charge goes from +2 to +1, then 0. (+2/+1) lies 0.21 eV above the valence-band top and 1.24 eV below the conduction-band bottom. (+1/0) lies 0.52 eV above the valence-band top and 0.93 eV below the conduction-band bottom. No negative state was found to be stable in the gap (though the crossing (0/−1) lies only 0.25 eV inside the conduction band).", "Counting from the valence-band top, the study from r²SCAN+rVV10's energies, in HSE06's gap of 1.4 eV, has (+2/+1) at 0.06 eV; (+1/0) at 0.50 eV. That puts (+2/+1) 1.36 eV and (+1/0) 0.91 eV below HSE06's conduction-band bottom.", "At a charge of 0, with one unpaired electron and 59% of the atoms' spin on one N, it has 1 P at 1.62 Å. At a charge of +1, it has 2 P at 1.69 Å, and one In atom has moved 1.1 Å away from it. At a charge of +2, with one unpaired electron and 47% of the atoms' spin on one N, it has 1 P at 1.63 Å, and 2 P atoms have moved 1.0 to 1.1 Å off their sites, and two P have formed a bond of 2.24 Å.", "At a charge of −1 it can rearrange, but the best such structure that was found misses being stable by 0.25 eV where it comes nearest: it has 1 P at 1.63 Å, and one In atom has moved 0.9 Å towards it.", "The defect's own relaxation in DD-RSH-CAM gained 0.02 eV at +3, 0.01 eV at +2, 0.02 eV at +1, 0.01 eV at 0, 0.02 eV at −1, 0.02 eV at −2 and 0.03 eV at −3.", "At a charge of +1 the defect can capture an electron from the conduction-band bottom, which frees 0.93 eV. The atoms then move, by 16.0 amu^½ Å in mass-weighted distance, and give 0.85 eV to phonons, so the emission peaks at 0.08 eV. Of that relaxation, 0.05 eV is the correction for the cell's size, mostly for the ions' polarisation beyond it. The motion and its forces are only those within the cell. By the forces that set off that motion, the phonons' mean energy is 12 meV, and so the Huang–Rhys factor is 68. That makes the band 0.24 eV wide at half its height in the cold, and 0.50 eV at 300 K. The two states' parabolas cross 0.00 eV up, which is the classical barrier to capture without light. Any error in DD-RSH-CAM's gap passes into these energies. Stiff modes rule the phonons' mean energy, so the Huang–Rhys factor is a lower bound. By these energies so much of what the capture frees goes to phonons that it would hardly give light, so its peak and width are only for information. This hybrid's light, as it's calculated here, wasn't checked against measurement. This capture's relaxation rests on one k-point in the first supercell, and has no usable check on more. ", "That near the valence-band top, and at so high a charge, (+2/+1) may not lie in the gap at all, given the error of the correction for the cell's size."]}, "run_times": ["HSE06 single point, with a search for lower states, in our DFT code (54 atoms): 12 s on one H200.", "HSE06 relaxation, with a search for lower states, in our DFT code, 5 runs (54 to 55 atoms): 9 to 22 s each on one H200.", "HSE06 band edges of the host in our DFT code (2 atoms): 8 s on 16 vCPUs (AMD EPYC).", "HSE06 relaxation, with a search for lower states, in our DFT code, 6 runs (55 atoms): 361 to 2,209 s each on 8 vCPUs (AMD EPYC, Intel Xeon).", "DD-RSH-CAM single point, with a search for lower states, in our DFT code (54 atoms): 17 s on one H200.", "DD-RSH-CAM relaxation, with a search for lower states, in our DFT code, 5 runs (54 to 55 atoms): 11 to 36 s each on one H200.", "DD-RSH-CAM band edges of the host in our DFT code (2 atoms): 22 s on 16 vCPUs (AMD EPYC).", "DD-RSH-CAM relaxation, with a search for lower states, in our DFT code, 6 runs (55 atoms): 1,058 to 2,782 s each on 8 vCPUs (AMD EPYC, Intel Xeon).", "HSE06 single point, with a search for lower states, in our DFT code (55 atoms): 299 s on 8 vCPUs (AMD EPYC).", "DD-RSH-CAM single point, with a search for lower states, in our DFT code (55 atoms): 521 s on 8 vCPUs (AMD EPYC).", "HSE06 single point of a reference in our DFT code (2 atoms): 8 s on 8 vCPUs (AMD EPYC).", "r²SCAN+rVV10 single point, with a search for lower states, in our DFT code, 4 runs (54 to 55 atoms): 36 to 351 s each on 8 vCPUs (AMD EPYC, Intel Xeon).", "r²SCAN+rVV10 single point of a reference in our DFT code (2 atoms): 3 s on 8 vCPUs (AMD EPYC)."]}